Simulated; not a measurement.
{"formula": "CaAl2S4", "space_group": "Pnma", "property": "lattice thermal conductivity", "of": {"temperature_K": 600}, "method": {"name": "the phonons' Boltzmann equation with three-phonon, four-phonon and isotope scattering, and wave-like tunnelling between branches, on forces from r²SCAN", "program": "The DFT code, phono3py 4.13 and FourPhonon 1.3, with our own scripts for the force constants", "known_error": "In our test of r²SCAN near 300 K on 7 crystals with such strongly damped phonons, it was typically a factor of 1.4 from the measured value, and mostly too low."}, "notes": ["The crystal is taken as perfectly ordered, and any mixing of its elements on one kind of site, as in a solid solution, would usually lower the conductivity, and greatly if their masses differ widely.", "The conductivity is a mean over directions, for the perfect lattice as it is at 0 K, whether or not that survives to this temperature.", "The force constants were fitted to the forces in 50 randomly displaced supercells, with Born charges found by perturbation theory with r²SCAN.", "The strongest bonds set the cubic forces' share, which says little of a loosely held atom.", "The carriers' medians are weighted by the heat that each mode carries, and that of the free path needn't be the product of the other two. These medians follow whichever modes still carry the heat, so more scattering can raise them.", "Branches are counted from the lowest at each wavevector.", "The phonons' mesh has 189 wavevectors, and a listed mode's share of the heat is that of all its equivalent wavevectors together. The modes nearest Γ also stand for the longer waves that the mesh misses, so their shares, and those of the lowest frequencies, depend on the mesh.", "Tunnelling between branches is in the conductivity, and is left out of the shares of the heat and of the medians.", "An element's sites are numbered in the order in which the structure lists them.", "Wavevectors q are in the reciprocal axes of the conventional cell.", "The remaining notes are on the crystal's structure and ground state.", "The gap in r²SCAN is typically 20 to 30% too narrow, by our tests."], "caution": "Some of these results are doubtful; see the notes after them.", "values": {"conductivity_W_per_m_K": 2.0, "conductivity_by_axis_W_per_m_K": {"a": 1.7, "b": 2.1, "c": 2.4}, "isotopically_pure_conductivity_W_per_m_K": 2.1, "conductivity_in_100_nm_grains_W_per_m_K": 1.7, "conductivity_by_axis_within_one_100_nm_grain_W_per_m_K": {"a": 1.4, "b": 1.8, "c": 2.0}, "frequency_below_which_heat_is_carried_in_100_nm_grains_cm-1": {"50%": 64, "90%": 199}, "percent_of_heat_by_the_lowest_three_branches_in_100_nm_grains": 55, "lattice_thermal_diffusivity_mm2_per_s": 1.1, "isochoric_heat_capacity_MJ_per_m3_K": 1.85, "heat_carriers": {"median_free_path_nm": 15, "median_speed_km_per_s": 3.2, "median_lifetime_ps": 4.5, "percent_of_heat_capacity_that_carries_half_the_heat": 0.68}, "frequency_below_which_heat_is_carried_cm-1": {"50%": 58, "90%": 180}, "percent_of_heat_by_frequency_cm-1": {"0 to 25": 7, "25 to 50": 34, "50 to 75": 29, "75 to 100": 10, "100 to 125": 4, "125 to 150": 3, "150 to 175": 2, "175 to 200": 3, "200 to 225": 2, "225 to 250": 1, "over 250": 5}, "percent_of_heat_by_branch": {"1": 21, "2": 26, "3": 13, "4": 8, "5": 10, "6": 2, "7 to 84": 21}, "modes_that_carry_the_most_heat": [{"branch": 2, "at": "q = (1/3, 1/7, 1/9)", "equivalent_wavevectors": 8, "frequency_cm-1": 45, "speed_km_per_s": 3.5, "lifetime_ps": 13, "percent_of_heat": 4.3}, {"branch": 3, "at": "q = (0, 0, 1/9)", "equivalent_wavevectors": 2, "frequency_cm-1": 47, "speed_km_per_s": 7.5, "lifetime_ps": 10.0, "percent_of_heat": 4.0}, {"branch": 2, "at": "q = (0, 1/7, 1/9)", "equivalent_wavevectors": 4, "frequency_cm-1": 35, "speed_km_per_s": 3.8, "lifetime_ps": 17, "percent_of_heat": 3.3}, {"branch": 2, "at": "q = (1/3, 0, 1/9)", "equivalent_wavevectors": 4, "frequency_cm-1": 38, "speed_km_per_s": 3.5, "lifetime_ps": 15, "percent_of_heat": 3.1}, {"branch": 4, "at": "q = (1/3, 0, 0)", "equivalent_wavevectors": 2, "frequency_cm-1": 48, "speed_km_per_s": 5.5, "lifetime_ps": 8.2, "percent_of_heat": 2.8}, {"branch": 5, "at": "q = (1/3, 0, 1/9)", "equivalent_wavevectors": 4, "frequency_cm-1": 65, "speed_km_per_s": 5.8, "lifetime_ps": 4.4, "percent_of_heat": 2.5}, {"branch": 5, "at": "q = (1/3, 1/7, 0)", "equivalent_wavevectors": 4, "frequency_cm-1": 61, "speed_km_per_s": 5.4, "lifetime_ps": 4.8, "percent_of_heat": 2.3}, {"branch": 1, "at": "q = (0, 1/7, 0)", "equivalent_wavevectors": 2, "frequency_cm-1": 20, "speed_km_per_s": 3.2, "lifetime_ps": 30, "percent_of_heat": 2.3}], "heat_capacity_weighted_anharmonic_linewidth_percent_of_frequency": 4.5, "cubic_forces_at_classical_thermal_displacements_percent_of_harmonic": 24, "four_phonon_percent_of_heat_carrying_phonons_scattering": 9, "tunnelling_percent_of_conductivity": 24}, "structure": {"cell": {"a": 13.52, "b": 7.402, "c": 6.031}, "sites": [["Ca", "4c", 0.2368, 0.25, 0.4981], ["Al", "4a", 0, 0, 0], ["Al", "4c", 0.4261, 0.25, 0.0925], ["S", "4c", 0.0702, 0.25, 0.2132], ["S", "4c", 0.4217, 0.25, 0.7218], ["S", "8d", 0.142, 0.508, 0.7565]], "relaxed_in": "r²SCAN", "starting_structure": "a guess, made by putting other elements into another crystal's structure, and relaxing or resizing it with learned potentials"}, "ground_state": {"method": "r²SCAN", "program": "dft", "energy_above_hull_meV_per_atom": 29, "magnetic_order": "none"}, "notes_on_the_results": {"notes": ["The conductivity would be 8% higher without four-phonon scattering, and unchanged in the relaxation-time approximation.", "Our own correction for the longest sound waves, which phono3py's mesh samples poorly, gives 13% of the conductivity.", "The grains' walls are taken to scatter every phonon. The conductivity in grains includes 0.49 W/(m K) of tunnelling, which was calculated again with the walls' scattering added to the modes' widths. The values by axis within one grain include tunnelling.", "Tunnelling isn't calculated again for the mean values without four-phonon scattering and with one isotope of each element, but is held at 0.49 W/(m K).", "By the fitted force constants, the lowest optical mode at Γ is 60 cm⁻¹, moving the atoms mostly along b, with 65% of its kinetic energy on S (24% on S3 and 24% on S1) and 33% on Al (17% on Al1 and 16% on Al2); and the lowest mode of the waves that double the cell, at q = (1/2, 0, 0), is 38 cm⁻¹, moving the atoms mostly along b, with 59% of its kinetic energy on S (28% on S3 and 16% on S1), 26% on Al (13% on Al2 and 13% on Al1) and 15% on Ca. Under 40 cm⁻¹ the fit can be off by tens of cm⁻¹, and can hide a weak instability. A mode can be low because its atoms are heavy, so these shares needn't show which atom is held most loosely.", "At 600 K its phonons are strongly damped. Heat then also shifts their frequencies, which is left out, and can change the value by a third or more.", "A separate calculation of its harmonic spectrum, by frozen waves, found no imaginary mode at its own wavevectors.", "The remaining notes are on the crystal's structure and ground state.", "The crystal lies 29 meV per atom above another structure of this formula, one from the Materials Project in space group Fddd."]}, "run_times": {"this_property": ["Drawing of randomly displaced supercells: 3 s on 4 vCPUs (AMD EPYC).", "r²SCAN single point, 54 runs: from 7 s (112 atoms, 2 k-points) to 73 s (140 atoms, 6 k-points) on 16 vCPUs, summing to 25 min.", "r²SCAN DFPT permittivity and Born charges with their ground state (28 atoms, 18 k-points, further k-points of its own for the field's response): 57 s on 16 vCPUs (Intel Xeon).", "phono3py and FourPhonon, phonon Boltzmann transport with three-phonon scattering and randomly sampled four-phonon processes, after a fit of force constants to given forces (28 atoms, 189 three-phonon q-points): 8.3 min on 16 vCPUs (AMD EPYC).", "Together these used 9.2 vCPU-hours."]}}